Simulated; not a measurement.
{"what": "Modifying a surface, as before an etch: OH replaced by Br, on a rearranged form of amorphous InGaZnO₄ with OH", "coverage": "6 exchanges in the cell, which is 5.2 per nm²", "series": "The coverage changes, through 1, 2, 4, 6 and 8 in the cell.", "method": "Plane-wave PAW DFT in our DFT code, with a smooth cutoff centred on 570 eV, a Γ-centred 2×2 mesh, a dipole correction, and Gaussian smearing of 0.02 eV, extrapolated to zero. Slabs and gases were relaxed in r²SCAN+rVV10. RPBE, rev-vdW-DF2 and HSE06 are single points on the r²SCAN+rVV10 structures and lattice, and of those only rev-vdW-DF2 has dispersion. The cell keeps the untreated lattice, so a modified layer can be strained. Energies have no zero-point, thermal or spin–orbit terms, and none is a barrier. Each slab's energy had a search for lower electronic states, spin-polarised ones included (a lighter one in HSE06). Each gas is the lowest of a few shapes, in each functional's own lowest spin, which needn't be the measured ground state.", "starting_surface": "Ga₁₂In₁₂Zn₁₂H₁₄O₅₅, over 116.4 Å². The slab was cut from a glass that the learned potential PET-MAD-S 1.6 quenched from the melt, and that r²SCAN+rVV10 relaxed to zero stress. Its lower part is held, and carries three split water molecules. That potential placed the water, and annealed the slab, and r²SCAN+rVV10 then chose among several forms. This is one patch of 1.2 nm² of one glass, whose sites differ from each other and from other patches'. All that, and any count in its name, describes the surface as it was first made. A further search with nothing added, on learned potentials and then in DFT, found a rearranged form, which is the start here. Its energy against the first, in eV a cell, is -0.44 in r²SCAN+rVV10, -0.20 in RPBE and -0.43 in rev-vdW-DF2. Back bonds broken: 3 Ga–O, 2 In–O and 1 Zn–O. New ones: 2 In–O, 1 Ga–O and 1 Zn–O. A real surface needn't have this form.", "search": "Basin hopping with short anneals, on the learned potentials PET-MAD-XS and PET-MAD-S (1.6), which have no spin, tried 6,276 structures, with the added atoms on the surface, in its bonds and beneath it. From the lowest, 400 more were tried on another learned potential. The lowest from a search that began on the surface as it was first made was a start and a candidate too. The lowest structures with other added elements were also tried here, first on a learned potential. The surface's own atoms could move, but none was added or lost beyond the exchange, which fixes only the net composition. A structure didn't count if a molecule had come off (but for a hydride that hydrogen bonds hold), if two like added atoms had bonded, if one lay among the held atoms, or if it stood over 6 Å above the starting top. DFT calculated 21 of them and relaxed 16, with PET-MAD-S choosing the optimiser's steps. The lowest in this cell needn't be the real surface's form, nor one that it can reach.", "known_errors": "This surface's values haven't been checked against measurements. On elemental metals, r²SCAN+rVV10 overbound 14 measured adatoms by a mean 12% of their bonds (0.41 eV), and RPBE erred by 5%. Against nine measured enthalpies of reactions among main-group gases, the bare electronic energies were off by a mean 2% (0.16 eV) in r²SCAN+rVV10, 8% in RPBE, 5% in rev-vdW-DF2 and 2% in HSE06. Against four of tungsten's fluorides, which also lack spin–orbit coupling, r²SCAN+rVV10 overbound by a mean 7% (0.9 eV). Removal energies haven't been checked against measurements, and aren't etch rates. They can jump by several eV between coverages, with how well the hole heals. Of about 1,600 whose remaining atoms another calculation also reached, a fifth were over 10% lower with the rest in its lowest known form. RPBE's removal energies can be far below the others'. In one test each on Si, TiN and HfO₂, relaxing the slabs in RPBE at its own volume raised them by 1, 5 and 19% (up to 0.65 eV), which closed under a fifth of that difference. A second search, twice as hard and from another seed, ended over 0.05 eV a cell above or below the first in 3 of 78 plain overlayers, and in 33 of 76 rebuilt layers. Those 33 differed by a median 3% of the mean reaction energy (0.04 eV), and four by over 10%. On the same structures and one k-point, VASP differed from our DFT code by a mean 0.7% in both 173 reaction energies (0.01 eV) and 100 removal energies (0.03 eV). Lower structures can still have been missed. A rebuilt layer's shift of levels depends on the structure that its search ended in, which all the methods share. In 76 such layers a second search moved it by a mean 22% (0.24 eV) in r²SCAN+rVV10, and by up to 2 eV, with a change of sign. It moved 78 plain overlayers' shifts by a mean 4%, and seven of those by 0.05 to 0.5 eV.", "lowest_structure_in_r²SCAN+rVV10": "Back bonds broken in the cell, besides those of the atoms that were exchanged: 6. Added atoms that lie beneath a neighbour: 0. New bonds among the surface's own atoms: 3 Ga–O, 2 In–O and 1 Zn–O. These changes count from the rearranged start. Of the back bonds of the surface as it was first made it breaks fewer (1), so some may only undo that rearrangement.", "reaction_energies_eV (negative is downhill)": [{"reaction": "OH(surface) + HBr(g) → Br(surface) + H₂O(g)", "mean_from_the_starting_surface": {"r²SCAN+rVV10": -0.66, "RPBE": -0.53, "rev-vdW-DF2": -0.61, "HSE06": -0.63}, "methods_on_its_sign": "they agree", "mean_from_4_to_6_in_the_cell": {"r²SCAN+rVV10": -0.34, "RPBE": -0.09, "rev-vdW-DF2": -0.31, "HSE06": -0.24}}, {"reaction": "OH(surface) + 1/2 Br₂(g) → Br(surface) + 1/2 O₂(g) + 1/2 H₂(g)", "mean_from_the_starting_surface": {"r²SCAN+rVV10": 1.3, "RPBE": 1.36, "rev-vdW-DF2": 1.37, "HSE06": 1.44}, "methods_on_its_sign": "they agree"}], "taking_off_an_atom": {"about": "The energy to take one atom of the surface into the gas, alone or with ligands from within 5 Å. PET-MAD-S ranked up to 12 unlike atoms that have enough within that reach, mostly with only their own and the nearest others, and DFT relaxed what the easiest of those left behind. That had no further search, so each value is an upper bound on its reaction's energy in this cell. A lone atom was taken from a modified site. Bonds and moves are net changes, since a like atom can drop into the hole. Only these products were tried.", "from_this_surface": [{"leaves_as": "GaBr₃(g)", "its_unpaired_electrons_in_r²SCAN+rVV10": 0, "energy_eV": {"r²SCAN+rVV10": 4.87, "RPBE": 2.33, "rev-vdW-DF2": 4.05, "HSE06": 3.75}, "methods_on_the_sign": "they agree", "bonds_cut": {"Ga–O": 3, "In–Br": 1, "Ga–Br": 2}, "net_bonds_gained_by_the_rest": {"Zn–O": 1, "Ga–Br": 1, "Zn–Br": -2}, "its_ligands": "It had 1 of its 3 ligands, and took 2 from other atoms.", "atoms_tried": 3, "largest_move_of_the_rest_Å": 1.74}, {"leaves_as": "ZnBr₂(g)", "its_unpaired_electrons_in_r²SCAN+rVV10": 0, "energy_eV": {"r²SCAN+rVV10": 3.5, "RPBE": 0.54, "rev-vdW-DF2": 2.69, "HSE06": 1.99}, "methods_on_the_sign": "they agree", "bonds_cut": {"Zn–O": 3, "Zn–Br": 2, "In–Br": 1}, "net_bonds_gained_by_the_rest": {"Zn–Br": 1, "Zn–O": 1, "Ga–O": -1, "Ga–Br": -1}, "its_ligands": "It had 2 of its 2 ligands already.", "atoms_tried": 4, "largest_move_of_the_rest_Å": 1.51}]}, "the_modified_layer": {"about": "All in r²SCAN+rVV10, as means over each group. For the surface's own atoms, two numbers are the values before and after the modification. Bonds are judged by distance. A back bond joins two of the starting surface's atoms, other than H and terminal groups, and counts as broken once it's 25% longer or another atom has gone into it. ICOHP (more negative for a stronger covalent bond, and not a bond energy) and the bond order ICOBI come from our DFT code's own, still provisional projection, and compare only between bonds of the same elements. Bader's charges are left out where their basins are in doubt. Löwdin's depend on the projection, and show only trends.", "added_atoms": [{"atoms": "2 Br, bonded to 1 Ga", "height_over_those_Å": 1.64, "Bader_charge_e": -0.53, "Löwdin_charge_e": -0.19, "Br–Ga": {"length_Å": 2.276, "ICOHP_eV": -6.92, "ICOBI": 0.97}}, {"atoms": "1 Br, bonded to 1 Ga and 1 In", "height_over_those_Å": 2.01, "Bader_charge_e": -0.52, "Löwdin_charge_e": -0.13, "Br–In": {"length_Å": 2.55, "ICOHP_eV": -4.48, "ICOBI": 0.67}, "Br–Ga": {"length_Å": 2.667, "ICOHP_eV": -2.86, "ICOBI": 0.41}}, {"atoms": "1 Br, bonded to 3 Zn", "height_over_those_Å": 1.04, "Bader_charge_e": -0.54, "Löwdin_charge_e": -0.48, "Br–Zn": {"length_Å": 2.602, "range_Å": [2.52, 2.65], "ICOHP_eV": -1.17, "ICOBI": 0.19}}, {"atoms": "1 Br, bonded to 1 In and 1 Zn", "height_over_those_Å": 1.91, "Bader_charge_e": -0.55, "Löwdin_charge_e": -0.33, "Br–In": {"length_Å": 2.581, "ICOHP_eV": -4.6, "ICOBI": 0.67}, "Br–Zn": {"length_Å": 2.693, "ICOHP_eV": -0.95, "ICOBI": 0.18}}, {"atoms": "1 Br, bonded to 2 Zn", "height_over_those_Å": 1.85, "Bader_charge_e": -0.53, "Löwdin_charge_e": -0.49, "Br–Zn": {"length_Å": 2.432, "range_Å": [2.38, 2.48], "ICOHP_eV": -1.77, "ICOBI": 0.29}}], "lowest_and_highest_added_atom_over_the_starting_top_Å": [-1.74, -0.05], "mean_distance_to_the_nearest_like_added_atom_Å": {"Br": 3.75}, "the_surface's_atoms": [{"atoms": "3 Ga, bonded to 1 Br of the added atoms", "rise_Å": 0.02, "Bader_charge_e": [1.94, 1.82], "change_of_Löwdin_charge_e": -0.17, "back_bonds_an_atom": {"before": 4.0, "kept": 3.3, "lost_in_the_exchange": 0.7}, "kept_back_bonds": {"to": "O", "length_Å": [1.901, 1.874], "ICOHP_eV": [-5.51, -5.6], "ICOBI": [0.58, 0.592]}}, {"atoms": "1 In, bonded to 2 Br of the added atoms", "rise_Å": 0.45, "Bader_charge_e": [1.98, 1.79], "change_of_Löwdin_charge_e": -0.26, "back_bonds_an_atom": {"before": 6.0, "kept": 3.0, "broken": 1.0, "lost_in_the_exchange": 2.0}, "kept_back_bonds": {"to": "O", "length_Å": [2.193, 2.126], "ICOHP_eV": [-3.37, -3.71], "ICOBI": [0.401, 0.438]}}, {"atoms": "2 Zn, bonded to 1 Br of the added atoms", "rise_Å": -0.08, "Bader_charge_e": [1.34, 1.26], "change_of_Löwdin_charge_e": -0.05, "back_bonds_an_atom": {"before": 4.0, "kept": 2.5, "broken": 0.5, "lost_in_the_exchange": 1.0, "new": {"O": 0.5}}, "kept_back_bonds": {"to": "O", "length_Å": [2.008, 1.931], "ICOHP_eV": [-1.68, -1.91], "ICOBI": [0.217, 0.244]}}, {"atoms": "2 Zn, bonded to 2 Br of the added atoms", "rise_Å": -0.04, "Bader_charge_e": [1.34, 1.23], "change_of_Löwdin_charge_e": -0.08, "back_bonds_an_atom": {"before": 4.5, "kept": 2.5, "broken": 0.5, "lost_in_the_exchange": 1.5}, "kept_back_bonds": {"to": "O", "length_Å": [2.001, 1.955], "ICOHP_eV": [-1.64, -1.75], "ICOBI": [0.211, 0.23]}}], "broken_back_bonds_in_the_cell": 6}, "levels_eV": {"about": "The edges are the highest filled and lowest empty levels on the mesh, from the vacuum over the top face. The whole slab's are often states of its untreated back, so the upper half's take only levels with a third or more of their weight above about the starting slab's middle, and can jump by 1 eV or more as a level crosses that share. They are a thin slab's, which may be surface states, and aren't the bulk's ionisation energy or electron affinity.", "edges": {"r²SCAN+rVV10": {"before": {"whole_slab": [-6.23, -4.21], "upper_half": [-6.33, -4.21]}, "after": {"whole_slab": [-7.26, -5.16], "upper_half": [-7.26, -5.16]}}, "HSE06": {"before": {"whole_slab": [-6.98, -3.91], "upper_half": [-7.24, -3.91]}, "after": {"whole_slab": [-7.77, -4.85], "upper_half": [-7.77, -4.85]}}}, "rise_of_the_vacuum_level_over_the_held_atoms'_potential": {"r²SCAN+rVV10": 0.98, "RPBE": 0.96, "rev-vdW-DF2": 0.92, "HSE06": 0.98}}, "other_structures": {"others_that_r²SCAN+rVV10_relaxed_to_within_0.01_to_0.2_eV_a_cell": 2, "some_with_other_sites_or_bonds (which needn't be the next lowest)": [{"r²SCAN+rVV10_energy_above_this_one_eV_a_cell": 0.37, "added_atoms": "2 Br bonded to 1 Ga and 1 In; 2 Br bonded to 2 Zn; 1 Br bonded to 1 Ga; 1 Br bonded to 1 In. Broken bonds of the surface's own: 0."}]}, "structure": {"about": "Relaxed in r²SCAN+rVV10, in Cartesian Å, and without its 63 deepest atoms.", "cell": [[10.829, 0.0, 0.0], [0.318, 10.751, 0.0], [0.0, 0.0, 32.0]], "added": ["Br 0.64 4.15 13.91", "Br 9.83 9.91 13.89", "Br 2.18 0.52 13.56", "Br 6.79 5.72 13.54", "Br 5.95 9.63 13.43", "Br 2.74 8.05 12.21"], "others": ["H 4.39 2.93 13.07", "O 10.28 6.72 12.74", "O 3.91 3.36 12.35", "Zn 10.94 8.39 12.27", "Ga 8.50 6.45 12.22", "In 1.85 2.69 12.20", "Zn 9.25 0.29 11.81", "Ga 0.18 5.41 11.60", "Ga 7.03 9.25 11.47", "O 9.73 2.08 11.41", "O 9.17 4.98 11.27", "Zn 1.95 10.31 11.11", "O 8.14 7.80 11.05", "O 6.65 2.91 11.00", "Ga 8.43 3.33 10.98", "O 7.92 10.72 10.85", "O 10.86 9.68 10.83", "O 1.37 4.22 10.79", "Ga 4.84 3.32 10.74", "O 1.64 1.41 10.59", "O 0.70 6.66 10.21", "Zn 4.08 8.60 10.15", "O 5.94 8.67 10.07", "O 4.46 1.71 9.88", "O 4.31 4.64 9.63", "In 6.56 1.26 9.58", "In 10.74 2.05 9.50", "H 10.92 6.40 9.48", "O 3.01 10.13 9.38", "In 2.38 5.47 9.28"]}, "beyond_DFT": {"method": "The RPA is exact exchange and the random-phase approximation's correlation on PBEsol's orbitals, in our DFT code, as single points without spin on the r²SCAN+rVV10 structures, and rSE adds renormalised single excitations. The slabs have one shifted k-point, or 2×2 where that needed a large correction, and 10 Å or more of vacuum, and the response a cutoff of 200 eV, with our DFT code's own corrections for the mesh and that cutoff. A 2×2 mesh moved three such energies by at most 2%, and six with large corrections by 1 to 22% (about 0.02 eV at most). 400 eV moved three on Si(100) by about 1%. These values haven't been checked against measurements.", "k_mesh": "1×1", "reaction": "OH(surface) + HBr(g) → Br(surface) + H₂O(g)", "mean_from_the_starting_surface_eV": {"RPA": -0.61, "RPA+rSE": -0.54}}, "run_times": ["r²SCAN+rVV10 relaxation of the starting surface in our DFT code, with other functionals' single points, 2 runs (105 atoms): 732 to 1,729 s each on 16 vCPUs (AMD EPYC, Intel Xeon).", "r²SCAN+rVV10 relaxations of a gas in our DFT code, with other functionals' single points, 7 runs (2 to 4 atoms): 29 to 800 s each on 8 vCPUs (AMD EPYC, Intel Xeon).", "r²SCAN+rVV10 relaxations with the treatment undone, in our DFT code (105 atoms): 537 s on 16 vCPUs (Intel Xeon).", "HSE06 single points in our DFT code, from r²SCAN+rVV10's states, 2 runs (96 to 105 atoms): 1,409 to 2,532 s each on 32 vCPUs (AMD EPYC 9755).", "basin hopping on the learned potentials PET-MAD-XS and PET-MAD-S (1.6), 2 runs (99 atoms): 1,497 to 1,936 s each on 16 vCPUs (AMD EPYC).", "random changes to structures, with no calculation, 2 runs: 7 to 9 s each on 4 vCPUs (AMD EPYC, Intel Xeon).", "relaxations with a learned potential, and not DFT, 3 runs (99 atoms): 2 to 30 s each on one shared H100.", "r²SCAN+rVV10 relaxations of a coverage's candidates in our DFT code, with other functionals' single points (99 atoms): 2,646 s on 16 vCPUs (AMD EPYC).", "r²SCAN+rVV10 relaxations of the surfaces that products leave behind, in our DFT code, with other functionals' single points (95 atoms): 1,497 s on 16 vCPUs (Intel Xeon).", "the RPA on PBEsol's orbitals, in our DFT code, 3 runs (3 to 105 atoms): 14 to 47 s each on one H100.", "the RPA on PBEsol's orbitals, in our DFT code (2 atoms): 13 s on one H200."]}